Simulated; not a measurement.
{"formula": "AcCrRuO6", "space_group": "C2", "property": "band gap", "method": {"name": "HSE06, without phonons or spin–orbit coupling", "program": "dft", "known_error": "In our tests on 44 magnetic insulators of 3d metals, HSE06 missed the measured gap, mostly an edge of absorption, by 0.7 eV on average, and was usually too wide."}, "notes": ["Whether the gap is direct is judged in the zone of the magnetic cell, which is twice as large as the crystal's primitive cell and folds its bands.", "Spin–orbit coupling, which is left out, may change this gap.", "An atomic sphere holds only a third to three quarters of a 4d or 5d ion's spin.", "The remaining notes are on the crystal's structure and ground state.", "The magnetic orders were compared without spin–orbit coupling, which is strong on Ru, and can change which is lowest.", "r²SCAN+U can choose the wrong magnetic order, or give one to a crystal that really has none.", "With a U, an order of the d orbitals can distort a crystal far more than it really does."], "caution": "Some of these results are doubtful; see the notes after them.", "values": {"band_gap_eV": 2.1, "gap_type": "indirect", "least_direct_gap_eV": 2.31, "band_gap_with_spin_orbit_eV": null, "sizes_of_the_largest_moments_within_atomic_spheres_μB": {"Cr": 1.7, "Ru": 1.62, "O": 0.14}}, "structure": {"cell": {"a": 5.171, "b": 8.795, "c": 5.35, "beta": 91.04}, "sites": [["Cr", "2a", 0, 0, 0], ["Ac", "2b", 0, 0.3284, 0.5], ["Ru", "2a", 0, 0.6585, 0], ["O", "4c", 0.1237, 0.8281, 0.1962], ["O", "4c", 0.1898, 0.1312, 0.2024], ["O", "4c", 0.1917, 0.5154, 0.2068]], "relaxed_in": "r²SCAN+U (U = 1 eV on Cr)", "starting_structure": "a calculated one from the Alexandria database"}, "ground_state": {"method": "r²SCAN+U", "program": "dft", "energy_above_hull_meV_per_atom": 33, "band_gap_eV": 0.5, "band_gap_with_spin_orbit_eV": 0.44, "magnetic_order": "antiferromagnetic"}, "notes_on_the_results": {"notes": ["HSE06 can hold up moments and open a false gap in a compound of a 4d or 5d metal that is really a metal, as many ruthenates and molybdates are.", "HSE06 with spin–orbit coupling isn't set up here for magnets. The change that the coupling makes in r²SCAN+U would leave a gap of 2.04 eV, but what it does to this partly filled shell there needn't hold in HSE06.", "The remaining notes are on the crystal's structure and ground state.", "The crystal's relaxation began in space group P312 with 9 atoms in the primitive cell, and didn't keep that symmetry."]}, "run_times": {"this_property": ["HSE06 single point with band energies (18 atoms, 36 k-points, bands at 6 k-points, spin-polarised): 1.7 min on 32 vCPUs (Intel Xeon)."]}}